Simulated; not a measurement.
{"formula": "SrAgSbSe3", "space_group": "P2_1/m", "property": "band gap", "method": {"name": "HSE06, without phonons or spin–orbit coupling, but for the values that name the coupling", "program": "dft", "known_error": "In our tests on 80 compounds of Cu or Ag, HSE06 missed the measured gap by 0.35 eV on average, and was usually too narrow."}, "notes": ["The change that spin–orbit coupling makes to the gap is from HSE06 made self-consistent with it.", "Coordinates of k are in the reciprocal axes of the conventional cell."], "structure": {"cell": {"a": 8.382, "b": 4.177, "c": 9.255, "beta": 104.38}, "sites": [["Ag", "2e", 0.0869, 0.25, 0.0869], ["Sr", "2e", 0.1999, 0.25, 0.7532], ["Sb", "2e", 0.6779, 0.25, 0.6513], ["Se", "2e", 0.0975, 0.25, 0.3834], ["Se", "2e", 0.5631, 0.25, 0.3448], ["Se", "2e", 0.7409, 0.25, 0.9867]], "relaxed_in": "r²SCAN+rVV10", "starting_structure": "a calculated one from the Alexandria database"}, "values": {"band_gap_eV": 1.31, "gap_type": "indirect", "valence_top_at": "Γ", "conduction_bottom_at": "zone-boundary point k = (0.5, 0, −0.5)", "least_direct_gap_eV": 1.41, "least_direct_gap_at": "zone-boundary point k = (0.5, 0, −0.5)", "band_gap_with_spin_orbit_eV": 1.21, "least_direct_gap_with_spin_orbit_eV": 1.31}, "ground_state": {"method": "r²SCAN+rVV10", "program": "dft", "energy_above_hull_meV_per_atom": 56, "band_gap_eV": 0.9, "band_gap_with_spin_orbit_eV": 0.82, "magnetic_order": "none"}, "run_times": {"this_property": ["HSE06 single point with band energies, 2 runs (12 atoms): 16 s (12 k-points, bands at 1 k-point) and 41 s (48 k-points, bands at 2 k-points) on 16 vCPUs (AMD EPYC).", "HSE06 single point (12 atoms, 48 k-points): 2.0 min on 16 vCPUs (AMD EPYC).", "HSE06+SOC single point with band energies (12 atoms, 12 k-points, bands at 1 k-point): 62 s on 32 vCPUs (AMD EPYC).", "Together these used 80 vCPU-minutes."]}}